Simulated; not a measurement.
{"material": "VPt₂ on InGaAs₂(001)", "family": "metallic compounds on III–V and II–VI semiconductors", "design": {"semiconductor": "InGaAs2", "face": "(001)", "contact": "VPt2"}, "name": "VPt₂ on InGaAs₂(001)", "semiconductor": "InGaAs2", "semiconductor_face": "(001)", "contact": "VPt2", "contact_structure": "relaxed from COD 1538092", "contact_space_group": "Immm", "spin": "none, so any magnetic order is left out", "terminating_element": null, "segregated_element": null, "method": "Periodic cells of alternating semiconductor and contact, each with two interfaces and its own orientation of the contact, which takes the strain. The learned potential PET-MAD chose each cell's endings and arrangement. Our DFT code then relaxed all but the semiconductor's middle in r²SCAN (PAW, 480 eV). A barrier joins r²SCAN's Fermi level to the bulk's HSE06 band edges through the electrostatic potential in that middle, with spin–orbit coupling in the valence edge. It and the interface energy are means of the cell's two interfaces. The interface energy is against the bulk semiconductor and the strained contact, whose strain energy is the learned potential's, at the chemical potentials given, which are in the middle of any range that is left free, and against the pure element for any added atoms. That with no reservoir has each cell at the potentials that favour it least, of those that the two crystals allow with the difference between the two mixed elements held as given. A relaxation has settled once its forces are under 0.12 eV/Å and the next step promises under 0.03 eV, or once they are under 0.35 eV/Å and two steps have gained under 0.03 eV.", "check_against_measurements": {"summary": "This method failed its comparison with measurements on such contacts. Against 47 published barriers of cleanly laid contacts on III–V crystals, nearly all pure metals and two on an antimony-covered face, it was 0.30 eV off (root mean square), and 0.19 eV too low on average. The difference between two contacts on one crystal was 0.22 eV off, which is worse than the 0.17 eV of predicting none, though the difference between two semiconductors under one metal did beat that. These compounds, the ordered alloys and interface energies are unchecked. So these values are this method's, and aren't known to be a real contact's.", "properties": {}}, "notes": ["arsenic's chemical potential is against its layers as r²SCAN relaxed them, which lie much further apart than in grey arsenic", "every interface is clean and at 0 K; the search lets the outer 3 to 4 Å of each crystal mix, which for a reactive metal can take up most or all of the contact, as that may be only 11 Å thick", "the search is short and can miss the lowest arrangement, and the barriers have no image lowering or band bending", "the k-mesh is shifted to leave out the zone's centre, so states at a band's very edge aren't sampled; a negative barrier means that the Fermi level lies in the band, and its size is rough", "VASP supplied the band edges' small steps from the k-mesh to the true extrema, and the spin–orbit shift", "the two mixed elements' chemical potentials differ as the energies of formation of InAs and GaAs do, or as nearly as the contact allows", "InGaAs₂ is an ordered crystal, which stands for the alloy with equal parts"], "caution": "Some of these results are doubtful; see the notes after them.", "electron_barrier_eV": 0.1, "hole_barrier_eV": 0.42, "hse06_band_gap_eV": 0.52, "interface_energy_J_per_m2": 0.98, "interface_energy_with_no_reservoir_J_per_m2": 1.33, "values_are": "means over the cells", "cells_without_a_result": 0, "barrier_standard_error_eV": 0.07, "barrier_standard_error_is": "from the 0.14 eV by which such a contact's cells usually scatter", "chemical_potentials_against_the_elements_eV": {"In": -0.36, "Ga": -0.49, "As": -0.36, "V": -0.9, "Pt": -0.45}, "cells": [{"contact_face": "(001)", "contact_strains_percent": [2.4, -2.1], "area_angstrom2": 103.5, "formula": "As48Ga26In29Pt71V30", "electron_barrier_eV": 0.07, "hole_barrier_eV": 0.44, "interface_energy_J_per_m2": 1.02, "depth_of_the_deepest_atom_whose_bonding_differs_from_the_bulks_angstrom": 3.5, "k_mesh": [4, 2, 1], "largest_force_eV_per_angstrom": 0.104, "relaxation_settled": true, "thickest_mixed_layer_angstrom": 2.3, "contact_atoms": 101, "contact_atoms_over_3.6_angstrom_from_the_semiconductors": 60, "structure_from_the_learned_potential": {"lattice_angstrom": [[4.154, 8.308, 0.0], [-8.308, 8.308, 0.0], [2.203, -3.833, 38.967]], "species": ["V", "V", "V", "V", "V", "V", "V", "V", "V", "V", "Pt", "Pt", "Pt", "Pt", "Pt", "Pt", "Pt", "Pt", "Pt", "Pt", "Ga", "In", "In", "In", "Pt", "In", "Pt", "In", "Pt", "Pt", "As", "As", "As", "Ga", "Ga", "Ga", "Ga", "Ga", "Ga", "As", "As", "As", "As", "As", "As", "As", "As", "As", "In", "In", "In", "In", "In", "In", "As", "As", "As", "As", "As", "As", "Ga", "Ga", "Ga", "Ga", "Ga", "Ga", "As", "As", "As", "As", "As", "As", "In", "In", "In", "In", "In", "In", "As", "As", "As", "As", "As", "As", "Ga", "Ga", "Ga", "Ga", "Ga", "Ga", "As", "As", "As", "As", "As", "As", "In", "In", "In", "In", "In", "In", "As", "As", "As", "As", "As", "As", "Ga", "Ga", "Ga", "Ga", "Ga", "Ga", "As", "As", "As", "As", "Pt", "Pt", "In", "As", "As", "Ga", "In", "In", "Pt", "Pt", "In", "In", "In", "Pt", "Pt", "Pt", "Pt", "Pt", "Pt", "Pt", "Pt", "Pt", "Pt", "Pt", "Pt", "Pt", "V", "V", "V", "V", "V", "V", "V", "V", "V", "V", "Pt", "Pt", "Pt", "Pt", "Pt", "Pt", "Pt", "Pt", "Pt", "Pt", "Pt", "Pt", "Pt", "Pt", "Pt", "Pt", "Pt", "Pt", "Pt", "Pt", "V", "V", "V", "V", "V", "V", "V", "V", "V", "V", "Pt", "Pt", "Pt", "Pt", "Pt", "Pt", "Pt", "Pt", "Pt", "Pt", "Pt", "Pt", "Pt", "Pt", "Pt", "Pt", "Pt", "Pt", "Pt", "Pt"], "cartesian_positions_angstrom": [[-5.135, 9.325, -13.284], [-1.79, 11.046, -13.286], [1.879, 3.524, -13.27], [-0.472, 8.48, -13.286], [2.779, 10.112, -13.341], [-2.698, 4.408, -13.349], [-3.072, 13.488, -13.194], [4.062, 7.569, -13.274], [-3.891, 6.912, -13.284], [0.651, 5.997, -13.083], [-7.519, 9.69, -11.876], [-0.756, 13.12, -11.858], [2.977, 5.601, -11.784], [1.89, 8.146, -11.778], [-0.659, 3.824, -11.753], [-4.164, 11.377, -11.825], [-6.116, 7.305, -11.772], [0.643, 10.702, -11.844], [-2.658, 8.987, -11.813], [-1.782, 6.348, -11.818], [-4.749, 9.205, -10.459], [-2.914, 4.627, -9.976], [-0.44, 8.287, -10.337], [2.57, 10.154, -9.924], [-3.078, 13.401, -10.134], [-1.83, 11.088, -10.208], [4.323, 8.138, -9.721], [1.74, 3.332, -10.307], [0.773, 5.841, -10.091], [-3.415, 7.263, -9.447], [3.108, 6.147, -9.274], [-1.759, 15.219, -9.301], [-0.973, 6.39, -8.357], [0.118, 12.458, -7.428], [-4.267, 8.317, -7.36], [-3.737, 12.478, -7.781], [-0.055, 0.358, -7.308], [0.898, 4.641, -7.776], [-0.187, 8.275, -6.988], [-5.127, 10.496, -8.345], [-0.638, 2.819, -7.549], [-0.019, 10.197, -8.452], [-1.939, 12.494, -6.059], [-6.309, 8.28, -5.923], [2.532, 4.278, -5.988], [2.023, 8.276, -5.91], [-2.083, 4.054, -5.974], [-2.309, 8.334, -5.819], [-2.077, 10.385, -4.323], [-2.077, 14.54, -4.323], [-6.231, 10.385, -4.323], [2.077, 6.231, -4.323], [2.077, 10.385, -4.323], [-2.077, 6.231, -4.323], [0.0, 10.385, -2.726], [-4.154, 6.231, -2.726], [-4.154, 10.385, -2.726], [-4.154, 14.54, -2.726], [0.0, 2.077, -2.726], [0.0, 6.231, -2.726], [0.0, 12.462, -1.363], [-4.154, 8.308, -1.363], [-4.154, 12.462, -1.363], [0.0, 0.0, -1.363], [0.0, 4.154, -1.363], [0.0, 8.308, -1.363], [-2.077, 12.462, 0.0], [-6.231, 8.308, 0.0], [2.077, 4.154, 0.0], [2.077, 8.308, 0.0], [-2.077, 4.154, 0.0], [-2.077, 8.308, 0.0], [-2.077, 10.385, 1.597], [-2.077, 14.54, 1.597], [-6.231, 10.385, 1.597], [2.077, 6.231, 1.597], [2.077, 10.385, 1.597], [-2.077, 6.231, 1.597], [0.0, 10.385, 3.195], [-4.154, 6.231, 3.195], [-4.154, 10.385, 3.195], [-4.154, 14.54, 3.195], [0.0, 2.077, 3.195], [0.0, 6.231, 3.195], [0.0, 12.462, 4.557], [-4.154, 8.308, 4.557], [-4.154, 12.462, 4.557], [0.0, 0.0, 4.557], [0.0, 4.154, 4.557], [0.0, 8.308, 4.557], [-2.055, 12.506, 5.957], [-6.231, 8.253, 5.936], [2.089, 4.192, 5.896], [2.079, 8.273, 5.904], [-2.106, 4.16, 5.931], [-2.082, 8.274, 5.94], [-6.277, 10.396, 7.408], [1.992, 10.347, 7.458], [-2.036, 10.383, 7.479], [2.187, 6.234, 7.551], [-2.184, 6.209, 7.583], [-6.164, 6.24, 7.661], [-4.188, 10.478, 8.942], [0.016, 6.124, 9.02], [-0.067, 2.105, 8.984], [0.0, 10.275, 9.158], [-4.105, 14.665, 9.278], [-4.137, 6.268, 9.403], [-0.027, 4.098, 10.403], [-0.015, 8.107, 10.417], [-4.163, 12.484, 10.438], [-4.191, 8.625, 10.55], [-8.013, 8.587, 10.564], [-0.007, 12.288, 10.652], [2.208, 8.088, 11.607], [-6.266, 11.813, 11.693], [-2.222, 11.756, 11.77], [-2.027, 4.232, 12.019], [-6.148, 9.222, 12.037], [-3.135, 9.61, 12.584], [-1.556, 7.465, 12.562], [-5.914, 6.887, 12.697], [1.129, 9.506, 13.419], [2.695, 6.518, 13.426], [0.707, 4.512, 13.815], [0.145, 0.842, 13.972], [-4.216, 7.76, 14.161], [-1.567, 2.972, 14.238], [-5.227, 10.518, 14.258], [-3.001, 5.383, 14.332], [-2.219, 12.224, 14.355], [-3.4, 14.769, 14.462], [0.411, 7.132, 14.449], [-1.034, 9.663, 14.474], [0.83, 2.737, 15.963], [1.52, 9.275, 15.935], [-4.523, 12.52, 15.98], [-2.013, 7.522, 15.988], [0.167, 11.742, 15.963], [-6.33, 8.466, 16.02], [-3.217, 9.993, 16.024], [-5.238, 5.936, 16.012], [-0.72, 5.076, 16.042], [2.675, 6.761, 16.029], [0.358, 7.205, 17.314], [-0.851, 9.613, 17.303], [-3.358, 14.662, 17.324], [-1.645, 2.992, 17.338], [-0.402, 0.554, 17.368], [-2.125, 12.108, 17.402], [-2.944, 5.471, 17.464], [1.605, 4.791, 17.476], [-4.163, 7.947, 17.455], [-5.412, 10.491, 17.5], [2.696, 6.793, 18.7], [0.592, 2.614, 18.684], [1.429, 9.249, 18.64], [-0.646, 5.102, 18.721], [0.172, 11.704, 18.663], [-1.877, 7.587, 18.699], [-5.249, 5.893, 18.699], [-3.121, 10.063, 18.712], [-6.48, 8.399, 18.714], [-4.372, 12.6, 18.69], [0.41, 7.185, 20.229], [-1.694, 3.015, 20.215], [-0.836, 9.653, 20.227], [-2.946, 5.494, 20.211], [-2.1, 12.138, 20.221], [-4.185, 7.98, 20.218], [-3.355, 14.648, 20.248], [-5.42, 10.496, 20.205], [-0.448, 0.545, 20.219], [1.654, 4.694, 20.212], [-1.896, 7.572, 21.552], [0.191, 11.718, 21.552], [-3.137, 10.045, 21.555], [-5.216, 5.893, 21.556], [-4.373, 12.555, 21.564], [-6.468, 8.413, 21.554], [2.676, 6.78, 21.558], [0.604, 2.621, 21.554], [1.425, 9.27, 21.559], [-0.641, 5.105, 21.546], [0.386, 7.177, 22.911], [-1.663, 3.033, 22.913], [-0.882, 9.659, 22.907], [-2.92, 5.496, 22.906], [-2.106, 12.127, 22.911], [-4.187, 7.987, 22.909], [-3.341, 14.638, 22.923], [-5.417, 10.48, 22.886], [-0.423, 0.541, 22.909], [1.659, 4.676, 22.899], [-1.899, 7.581, 24.44], [0.182, 11.727, 24.444], [-3.171, 10.043, 24.474], [-5.208, 5.909, 24.413], [-4.371, 12.52, 24.453], [-6.458, 8.431, 24.469], [2.678, 6.749, 24.401], [0.64, 2.624, 24.441], [1.416, 9.268, 24.4], [-0.614, 5.108, 24.447]]}, "structure_relaxed_in_r2scan": {"lattice_angstrom": [[4.154, 8.308, 0.0], [-8.308, 8.308, 0.0], [2.16, -3.77, 39.019]], "species": ["V", "V", "V", "V", "V", "V", "V", "V", "V", "V", "Pt", "Pt", "Pt", "Pt", "Pt", "Pt", "Pt", "Pt", "Pt", "Pt", "Ga", "In", "In", "In", "Pt", "In", "Pt", "In", "Pt", "Pt", "As", "As", "As", "Ga", "Ga", "Ga", "Ga", "Ga", "Ga", "As", "As", "As", "As", "As", "As", "As", "As", "As", "In", "In", "In", "In", "In", "In", "As", "As", "As", "As", "As", "As", "Ga", "Ga", "Ga", "Ga", "Ga", "Ga", "As", "As", "As", "As", "As", "As", "In", "In", "In", "In", "In", "In", "As", "As", "As", "As", "As", "As", "Ga", "Ga", "Ga", "Ga", "Ga", "Ga", "As", "As", "As", "As", "As", "As", "In", "In", "In", "In", "In", "In", "As", "As", "As", "As", "As", "As", "Ga", "Ga", "Ga", "Ga", "Ga", "Ga", "As", "As", "As", "As", "Pt", "Pt", "In", "As", "As", "Ga", "In", "In", "Pt", "Pt", "In", "In", "In", "Pt", "Pt", "Pt", "Pt", "Pt", "Pt", "Pt", "Pt", "Pt", "Pt", "Pt", "Pt", "Pt", "V", "V", "V", "V", "V", "V", "V", "V", "V", "V", "Pt", "Pt", "Pt", "Pt", "Pt", "Pt", "Pt", "Pt", "Pt", "Pt", "Pt", "Pt", "Pt", "Pt", "Pt", "Pt", "Pt", "Pt", "Pt", "Pt", "V", "V", "V", "V", "V", "V", "V", "V", "V", "V", "Pt", "Pt", "Pt", "Pt", "Pt", "Pt", "Pt", "Pt", "Pt", "Pt", "Pt", "Pt", "Pt", "Pt", "Pt", "Pt", "Pt", "Pt", "Pt", "Pt"], "cartesian_positions_angstrom": [[-5.043, 9.237, -13.418], [-1.776, 10.97, -13.415], [1.928, 3.512, -13.399], [-0.452, 8.425, -13.435], [2.847, 10.06, -13.39], [-2.663, 4.379, -13.408], [-3.075, 13.471, -13.348], [4.091, 7.588, -13.363], [-3.811, 6.758, -13.326], [0.73, 5.916, -13.293], [-7.308, 9.678, -11.948], [-0.869, 12.976, -11.94], [3.003, 5.614, -11.92], [1.858, 8.071, -11.915], [-0.436, 3.806, -11.931], [-4.156, 11.375, -11.992], [-6.011, 7.198, -11.848], [0.567, 10.581, -11.962], [-2.666, 8.911, -11.971], [-1.531, 6.336, -11.993], [-4.798, 9.16, -10.684], [-2.771, 4.503, -10.406], [-0.462, 8.325, -10.407], [2.689, 10.12, -10.187], [-3.189, 13.298, -10.134], [-1.972, 10.961, -10.234], [4.45, 8.183, -9.74], [1.858, 3.335, -10.292], [0.718, 5.835, -10.224], [-3.551, 6.318, -8.66], [3.061, 6.262, -9.473], [-1.659, 14.993, -9.424], [-0.955, 6.498, -8.339], [0.053, 12.624, -7.354], [-4.31, 8.223, -7.203], [-3.787, 12.455, -7.758], [-0.06, 0.383, -7.341], [0.728, 4.72, -7.814], [-0.177, 8.428, -7.016], [-4.809, 10.27, -8.484], [-0.731, 2.796, -7.687], [-0.068, 10.369, -8.494], [-2.003, 12.481, -6.002], [-6.382, 8.292, -5.872], [2.447, 4.29, -6.09], [2.026, 8.286, -5.924], [-2.083, 4.038, -5.979], [-2.285, 8.338, -5.788], [-2.077, 10.385, -4.323], [-2.077, 14.54, -4.323], [-6.231, 10.385, -4.323], [2.077, 6.231, -4.323], [2.077, 10.385, -4.323], [-2.077, 6.231, -4.323], [0.0, 10.385, -2.726], [-4.154, 6.231, -2.726], [-4.154, 10.385, -2.726], [-4.154, 14.54, -2.726], [0.0, 2.077, -2.726], [0.0, 6.231, -2.726], [0.0, 12.462, -1.363], [-4.154, 8.308, -1.363], [-4.154, 12.462, -1.363], [0.0, 0.0, -1.363], [0.0, 4.154, -1.363], [0.0, 8.308, -1.363], [-2.077, 12.462, 0.0], [-6.231, 8.308, 0.0], [2.077, 4.154, 0.0], [2.077, 8.308, 0.0], [-2.077, 4.154, 0.0], [-2.077, 8.308, 0.0], [-2.077, 10.385, 1.597], [-2.077, 14.54, 1.597], [-6.231, 10.385, 1.597], [2.077, 6.231, 1.597], [2.077, 10.385, 1.597], [-2.077, 6.231, 1.597], [0.0, 10.385, 3.195], [-4.154, 6.231, 3.195], [-4.154, 10.385, 3.195], [-4.154, 14.54, 3.195], [0.0, 2.077, 3.195], [0.0, 6.231, 3.195], [0.0, 12.462, 4.557], [-4.154, 8.308, 4.557], [-4.154, 12.462, 4.557], [0.0, 0.0, 4.557], [0.0, 4.154, 4.557], [0.0, 8.308, 4.557], [-2.056, 12.513, 5.949], [-6.232, 8.256, 5.931], [2.087, 4.19, 5.891], [2.077, 8.272, 5.89], [-2.106, 4.163, 5.924], [-2.082, 8.281, 5.93], [-6.302, 10.396, 7.418], [1.962, 10.345, 7.451], [-2.048, 10.389, 7.481], [2.215, 6.237, 7.537], [-2.183, 6.217, 7.577], [-6.154, 6.241, 7.664], [-4.205, 10.505, 8.936], [0.036, 6.112, 8.973], [-0.1, 2.079, 8.974], [-0.018, 10.279, 9.159], [-4.098, 14.657, 9.273], [-4.125, 6.295, 9.404], [-0.023, 4.09, 10.364], [-0.007, 8.09, 10.389], [-4.146, 12.488, 10.472], [-4.174, 8.663, 10.566], [-8.011, 8.568, 10.575], [0.013, 12.312, 10.647], [2.182, 8.082, 11.635], [-6.28, 11.809, 11.66], [-2.18, 11.773, 11.768], [-1.999, 4.342, 11.976], [-6.153, 9.231, 12.055], [-3.103, 9.624, 12.582], [-1.544, 7.467, 12.544], [-5.881, 6.888, 12.656], [1.15, 9.67, 13.317], [2.729, 6.474, 13.412], [0.791, 4.482, 13.82], [0.085, 0.83, 14.007], [-4.255, 7.852, 14.21], [-1.548, 3.079, 14.201], [-5.233, 10.534, 14.291], [-3.039, 5.438, 14.343], [-2.155, 12.208, 14.352], [-3.374, 14.779, 14.422], [0.442, 7.112, 14.414], [-0.958, 9.624, 14.482], [0.776, 2.705, 15.945], [1.559, 9.304, 15.856], [-4.446, 12.547, 15.954], [-2.005, 7.516, 15.947], [0.188, 11.74, 15.941], [-6.372, 8.445, 16.005], [-3.169, 9.982, 15.987], [-5.267, 5.957, 16.007], [-0.701, 5.084, 16.006], [2.687, 6.759, 15.985], [0.376, 7.208, 17.232], [-0.837, 9.61, 17.226], [-3.362, 14.692, 17.307], [-1.643, 3.005, 17.309], [-0.42, 0.535, 17.356], [-2.099, 12.113, 17.392], [-2.951, 5.49, 17.43], [1.636, 4.75, 17.416], [-4.167, 7.952, 17.399], [-5.388, 10.497, 17.438], [2.685, 6.777, 18.66], [0.609, 2.616, 18.64], [1.42, 9.247, 18.567], [-0.632, 5.11, 18.674], [0.181, 11.703, 18.633], [-1.861, 7.589, 18.648], [-5.243, 5.897, 18.68], [-3.106, 10.064, 18.669], [-6.465, 8.416, 18.692], [-4.363, 12.602, 18.653], [0.415, 7.194, 20.184], [-1.689, 3.004, 20.155], [-0.823, 9.65, 20.19], [-2.932, 5.492, 20.148], [-2.092, 12.133, 20.174], [-4.162, 7.987, 20.17], [-3.356, 14.653, 20.208], [-5.404, 10.507, 20.152], [-0.455, 0.538, 20.154], [1.652, 4.696, 20.155], [-1.887, 7.576, 21.494], [0.196, 11.725, 21.493], [-3.128, 10.061, 21.503], [-5.218, 5.926, 21.501], [-4.361, 12.563, 21.522], [-6.462, 8.42, 21.489], [2.69, 6.766, 21.519], [0.61, 2.617, 21.511], [1.432, 9.257, 21.522], [-0.638, 5.097, 21.484], [0.393, 7.17, 22.863], [-1.686, 3.021, 22.847], [-0.865, 9.674, 22.866], [-2.926, 5.493, 22.846], [-2.074, 12.151, 22.871], [-4.187, 7.999, 22.859], [-3.315, 14.648, 22.881], [-5.413, 10.483, 22.836], [-0.439, 0.539, 22.844], [1.668, 4.681, 22.844], [-1.892, 7.575, 24.35], [0.2, 11.732, 24.434], [-3.152, 10.071, 24.393], [-5.188, 5.924, 24.385], [-4.361, 12.555, 24.375], [-6.477, 8.434, 24.386], [2.698, 6.767, 24.353], [0.622, 2.617, 24.334], [1.415, 9.255, 24.356], [-0.626, 5.079, 24.359]]}}, {"contact_face": "(103)", "contact_strains_percent": [3.2, 0.5], "area_angstrom2": 69.0, "formula": "As31Ga16In16Pt43V19", "electron_barrier_eV": 0.18, "hole_barrier_eV": 0.34, "interface_energy_J_per_m2": 0.93, "k_mesh": [4, 4, 1], "largest_force_eV_per_angstrom": 0.034, "relaxation_settled": true, "thickest_mixed_layer_angstrom": 1.9, "contact_atoms": 62, "contact_atoms_over_3.6_angstrom_from_the_semiconductors": 34, "structure_from_the_learned_potential": {"lattice_angstrom": [[8.308, 0.0, 0.0], [0.0, 8.308, 0.0], [-1.86, -2.261, 35.866]], "species": ["V", "Pt", "V", "Pt", "V", "Pt", "Pt", "Pt", "Pt", "V", "V", "V", "Pt", "Pt", "Pt", "Pt", "Pt", "Pt", "As", "As", "As", "In", "Pt", "In", "In", "As", "As", "As", "As", "In", "Ga", "Ga", "Ga", "Ga", "As", "As", "As", "As", "In", "In", "In", "In", "As", "As", "As", "As", "Ga", "Ga", "Ga", "Ga", "As", "As", "As", "As", "In", "In", "In", "In", "As", "As", "As", "As", "Ga", "Ga", "Ga", "Ga", "As", "As", "As", "As", "In", "In", "In", "In", "As", "As", "As", "As", "Pt", "Ga", "Pt", "Pt", "Ga", "Pt", "Pt", "Pt", "Ga", "Ga", "V", "Pt", "Pt", "Pt", "Pt", "V", "Pt", "Pt", "V", "V", "Pt", "Pt", "Pt", "V", "V", "V", "Pt", "Pt", "Pt", "Pt", "Pt", "Pt", "V", "V", "V", "Pt", "Pt", "Pt", "Pt", "Pt", "Pt", "V", "V", "V", "Pt", "Pt", "Pt"], "cartesian_positions_angstrom": [[1.909, 2.14, -15.081], [1.881, 4.853, -15.026], [7.472, 4.919, -15.059], [7.466, 2.193, -15.013], [4.656, 7.665, -15.017], [1.916, 7.749, -14.992], [7.337, 7.688, -14.976], [4.682, 2.033, -15.004], [4.75, 4.91, -14.959], [3.273, 6.304, -13.348], [0.498, 0.781, -13.264], [6.109, 3.506, -13.206], [0.472, 6.361, -13.166], [0.516, 3.377, -13.042], [3.394, 3.401, -13.149], [6.259, 0.957, -12.902], [3.252, 0.659, -12.923], [5.93, 6.26, -12.917], [4.963, 7.944, -11.396], [1.671, 7.779, -11.427], [4.619, 4.744, -11.38], [7.653, 5.104, -11.035], [2.084, 4.996, -11.43], [2.169, 2.375, -10.666], [6.293, 2.187, -10.448], [4.161, 2.128, -8.804], [0.087, 2.083, -8.837], [4.623, 6.308, -8.562], [7.922, 6.17, -8.557], [2.142, 6.204, -9.099], [-0.064, 0.107, -7.329], [8.28, 4.048, -7.278], [4.188, 0.09, -7.31], [4.211, 4.153, -7.314], [6.229, 8.351, -5.898], [6.237, 4.114, -5.887], [2.06, 0.006, -5.976], [2.092, 4.145, -5.954], [6.231, 6.231, -4.323], [6.231, 2.077, -4.323], [2.077, 6.231, -4.323], [2.077, 2.077, -4.323], [0.0, 6.231, -2.726], [8.308, 2.077, -2.726], [4.154, 6.231, -2.726], [4.154, 2.077, -2.726], [0.0, 0.0, -1.363], [8.308, 4.154, -1.363], [4.154, 0.0, -1.363], [4.154, 4.154, -1.363], [6.231, 8.308, 0.0], [6.231, 4.154, 0.0], [2.077, 0.0, 0.0], [2.077, 4.154, 0.0], [6.231, 6.231, 1.597], [6.231, 2.077, 1.597], [2.077, 6.231, 1.597], [2.077, 2.077, 1.597], [0.0, 6.231, 3.195], [8.308, 2.077, 3.195], [4.154, 6.231, 3.195], [4.154, 2.077, 3.195], [0.0, 0.0, 4.557], [8.308, 4.154, 4.557], [4.154, 0.0, 4.557], [4.154, 4.154, 4.557], [6.236, 8.36, 6.014], [6.225, 4.165, 5.884], [2.053, 0.084, 5.996], [2.092, 4.108, 5.836], [2.023, 6.168, 7.414], [6.307, 6.213, 7.552], [6.332, 2.195, 7.619], [1.863, 2.224, 7.644], [4.161, 5.632, 9.067], [0.071, 5.304, 9.004], [4.097, 2.055, 9.176], [8.206, 0.328, 9.413], [8.237, 2.854, 9.442], [2.815, 7.937, 9.785], [4.105, 3.9, 10.894], [1.006, 6.543, 10.977], [6.646, 3.758, 11.193], [6.837, 1.147, 11.278], [4.324, 6.676, 11.28], [1.383, 1.121, 11.281], [1.474, 3.902, 11.283], [6.833, 6.805, 11.434], [4.143, 1.148, 11.487], [8.052, 5.064, 12.949], [2.717, 2.561, 13.117], [5.474, 2.6, 13.161], [2.68, 5.429, 13.124], [2.746, 8.108, 13.199], [5.475, 8.097, 13.243], [0.061, 8.007, 13.256], [8.228, 2.407, 13.329], [5.384, 5.276, 13.343], [1.338, 1.188, 15.083], [4.087, 6.677, 15.081], [6.841, 3.886, 15.06], [4.07, 3.954, 15.124], [6.883, 1.155, 15.14], [1.384, 6.728, 15.094], [6.947, 6.662, 15.119], [1.325, 4.02, 15.068], [4.106, 1.204, 15.145], [-0.028, 8.086, 16.986], [2.709, 5.316, 16.995], [5.491, 2.566, 16.998], [2.754, 2.603, 17.006], [5.548, 8.139, 16.98], [-0.029, 5.332, 17.06], [5.544, 5.369, 17.05], [0.023, 2.634, 17.048], [2.771, 8.127, 17.044], [6.893, 6.749, 18.907], [1.385, 3.971, 18.942], [4.136, 1.194, 18.898], [1.4, 1.196, 18.946], [4.155, 6.749, 18.911], [6.91, 3.991, 18.954], [4.193, 4.026, 18.98], [6.974, 1.261, 18.933], [1.429, 6.79, 18.961]]}, "structure_relaxed_in_r2scan": {"lattice_angstrom": [[8.308, 0.0, 0.0], [0.0, 8.308, 0.0], [-1.839, -2.267, 35.892]], "species": ["V", "Pt", "V", "Pt", "V", "Pt", "Pt", "Pt", "Pt", "V", "V", "V", "Pt", "Pt", "Pt", "Pt", "Pt", "Pt", "As", "As", "As", "In", "Pt", "In", "In", "As", "As", "As", "As", "In", "Ga", "Ga", "Ga", "Ga", "As", "As", "As", "As", "In", "In", "In", "In", "As", "As", "As", "As", "Ga", "Ga", "Ga", "Ga", "As", "As", "As", "As", "In", "In", "In", "In", "As", "As", "As", "As", "Ga", "Ga", "Ga", "Ga", "As", "As", "As", "As", "In", "In", "In", "In", "As", "As", "As", "As", "Pt", "Ga", "Pt", "Pt", "Ga", "Pt", "Pt", "Pt", "Ga", "Ga", "V", "Pt", "Pt", "Pt", "Pt", "V", "Pt", "Pt", "V", "V", "Pt", "Pt", "Pt", "V", "V", "V", "Pt", "Pt", "Pt", "Pt", "Pt", "Pt", "V", "V", "V", "Pt", "Pt", "Pt", "Pt", "Pt", "Pt", "V", "V", "V", "Pt", "Pt", "Pt"], "cartesian_positions_angstrom": [[1.882, 2.145, -15.085], [1.877, 4.901, -15.068], [7.457, 4.921, -15.043], [7.434, 2.213, -15.059], [4.629, 7.644, -15.057], [1.903, 7.74, -15.036], [7.343, 7.691, -15.004], [4.682, 2.018, -15.052], [4.729, 4.903, -15.022], [3.237, 6.274, -13.321], [0.478, 0.844, -13.314], [6.057, 3.485, -13.212], [0.521, 6.384, -13.159], [0.476, 3.431, -13.12], [3.346, 3.42, -13.257], [6.276, 0.962, -12.956], [3.244, 0.659, -13.022], [5.946, 6.236, -13.011], [4.954, 7.94, -11.467], [1.575, 7.961, -11.471], [4.585, 4.748, -11.467], [7.618, 5.092, -11.068], [2.012, 4.805, -11.428], [2.218, 2.311, -10.508], [6.366, 2.17, -10.514], [4.269, 2.1, -8.774], [0.085, 2.087, -8.784], [4.576, 6.276, -8.598], [7.898, 6.186, -8.589], [2.111, 6.331, -9.282], [-0.058, 0.096, -7.309], [8.292, 4.093, -7.273], [4.211, 0.051, -7.309], [4.21, 4.16, -7.321], [6.237, 8.342, -5.884], [6.239, 4.122, -5.888], [2.073, 0.001, -5.973], [2.1, 4.146, -5.947], [6.231, 6.231, -4.323], [6.231, 2.077, -4.323], [2.077, 6.231, -4.323], [2.077, 2.077, -4.323], [0.0, 6.231, -2.726], [8.308, 2.077, -2.726], [4.154, 6.231, -2.726], [4.154, 2.077, -2.726], [0.0, 0.0, -1.363], [8.308, 4.154, -1.363], [4.154, 0.0, -1.363], [4.154, 4.154, -1.363], [6.231, 8.308, 0.0], [6.231, 4.154, 0.0], [2.077, 0.0, 0.0], [2.077, 4.154, 0.0], [6.231, 6.231, 1.597], [6.231, 2.077, 1.597], [2.077, 6.231, 1.597], [2.077, 2.077, 1.597], [0.0, 6.231, 3.195], [8.308, 2.077, 3.195], [4.154, 6.231, 3.195], [4.154, 2.077, 3.195], [0.0, 0.0, 4.557], [8.308, 4.154, 4.557], [4.154, 0.0, 4.557], [4.154, 4.154, 4.557], [6.225, 8.36, 5.991], [6.227, 4.162, 5.894], [2.054, 0.083, 5.99], [2.087, 4.111, 5.85], [1.988, 6.173, 7.427], [6.313, 6.226, 7.54], [6.321, 2.182, 7.64], [1.818, 2.225, 7.668], [4.164, 5.628, 9.073], [0.046, 5.438, 9.123], [4.061, 2.027, 9.16], [8.188, 0.503, 9.294], [8.204, 2.964, 9.486], [2.801, 7.893, 9.809], [4.111, 3.899, 10.904], [1.13, 6.548, 11.142], [6.633, 3.804, 11.224], [6.865, 1.158, 11.292], [4.368, 6.655, 11.291], [1.379, 1.126, 11.27], [1.48, 3.928, 11.301], [6.909, 6.837, 11.39], [4.172, 1.14, 11.47], [8.056, 5.068, 13.038], [2.721, 2.556, 13.124], [5.456, 2.61, 13.141], [2.71, 5.424, 13.174], [2.773, 8.11, 13.166], [5.509, 8.11, 13.239], [0.077, 8.017, 13.263], [8.256, 2.419, 13.287], [5.418, 5.317, 13.328], [1.351, 1.195, 15.079], [4.118, 6.693, 15.086], [6.844, 3.875, 15.07], [4.088, 3.956, 15.094], [6.906, 1.17, 15.095], [1.408, 6.734, 15.116], [6.952, 6.666, 15.111], [1.344, 4.007, 15.074], [4.13, 1.211, 15.134], [-0.021, 8.11, 16.98], [2.746, 5.32, 16.984], [5.51, 2.566, 16.994], [2.771, 2.592, 16.983], [5.554, 8.133, 16.975], [-0.01, 5.342, 17.051], [5.555, 5.362, 17.045], [0.035, 2.637, 17.044], [2.774, 8.115, 17.028], [6.901, 6.756, 18.892], [1.408, 3.981, 18.927], [4.135, 1.19, 18.876], [1.404, 1.201, 18.937], [4.156, 6.743, 18.913], [6.925, 4.007, 18.938], [4.21, 4.009, 18.98], [6.981, 1.272, 18.935], [1.414, 6.779, 18.948]]}}, {"contact_face": "(001)", "contact_strains_percent": [3.8, -3.4], "area_angstrom2": 103.5, "formula": "As52Ga24In30Pt67V30", "electron_barrier_eV": 0.07, "hole_barrier_eV": 0.45, "interface_energy_J_per_m2": 0.84, "rough_electron_barriers_at_the_semiconductors_upper_and_lower_faces_from_the_field_in_its_middle_eV": [0.22, -0.08], "k_mesh": [4, 2, 1], "largest_force_eV_per_angstrom": 0.081, "relaxation_settled": true, "thickest_mixed_layer_angstrom": 1.7, "contact_atoms": 97, "contact_atoms_over_3.6_angstrom_from_the_semiconductors": 57, "structure_from_the_learned_potential": {"lattice_angstrom": [[-8.308, 0.0, 0.0], [-4.154, -12.462, 0.0], [-0.815, -1.494, 39.526]], "species": ["Pt", "Pt", "Pt", "Pt", "Pt", "Pt", "Pt", "Pt", "Pt", "Pt", "V", "V", "V", "V", "V", "V", "V", "V", "V", "V", "Pt", "Pt", "Pt", "Pt", "Pt", "Pt", "Pt", "Pt", "Pt", "Pt", "As", "As", "As", "As", "As", "Pt", "In", "In", "In", "In", "In", "As", "As", "As", "As", "As", "In", "Ga", "Ga", "Ga", "Ga", "Ga", "Ga", "As", "As", "As", "As", "As", "As", "As", "In", "In", "In", "In", "In", "In", "As", "As", "As", "As", "As", "As", "Ga", "Ga", "Ga", "Ga", "Ga", "Ga", "As", "As", "As", "As", "As", "As", "In", "In", "In", "In", "In", "In", "As", "As", "As", "As", "As", "As", "Ga", "Ga", "Ga", "Ga", "Ga", "Ga", "As", "As", "As", "As", "As", "As", "In", "In", "In", "In", "In", "In", "As", "As", "As", "As", "As", "As", "Ga", "Ga", "Ga", "Ga", "Ga", "Ga", "As", "As", "As", "As", "As", "Pt", "Pt", "Pt", "In", "In", "In", "In", "In", "In", "Pt", "Pt", "Pt", "Pt", "Pt", "Pt", "Pt", "Pt", "Pt", "Pt", "Pt", "Pt", "Pt", "V", "V", "V", "V", "V", "V", "V", "V", "V", "V", "Pt", "Pt", "Pt", "Pt", "Pt", "Pt", "Pt", "Pt", "Pt", "Pt", "Pt", "Pt", "Pt", "Pt", "Pt", "Pt", "Pt", "Pt", "Pt", "Pt", "V", "V", "V", "V", "V", "V", "V", "V", "V", "V", "Pt", "Pt", "Pt", "Pt", "Pt", "Pt", "Pt", "Pt", "Pt", "Pt"], "cartesian_positions_angstrom": [[-4.151, -5.318, -15.6], [-7.873, -6.553, -15.572], [-3.313, -7.811, -15.578], [-5.831, -0.34, -15.525], [-1.253, -1.589, -15.582], [-7.068, -9.06, -15.606], [-5.004, -2.823, -15.589], [-2.478, -10.305, -15.571], [-6.251, -11.549, -15.595], [-0.419, -4.075, -15.398], [-3.537, -0.962, -14.348], [-3.969, -12.169, -14.36], [-6.354, -4.741, -14.324], [-4.757, -9.64, -14.342], [-9.324, -8.453, -14.343], [-2.781, -3.396, -14.341], [-5.569, -7.163, -14.258], [-1.851, -6.008, -14.335], [-7.296, -2.202, -14.255], [-8.541, -10.95, -14.237], [-3.9, -5.234, -12.881], [-7.885, -6.485, -12.865], [-7.033, -9.016, -12.952], [-10.106, -12.858, -12.764], [-1.254, -1.593, -12.888], [-5.061, -2.859, -12.848], [-3.207, -7.79, -12.84], [-2.618, -10.352, -12.853], [-6.104, -11.468, -12.904], [-1.116, -4.234, -12.477], [-7.005, -4.24, -11.927], [-3.58, -0.803, -11.856], [-3.997, -12.312, -11.699], [-9.301, -8.35, -11.753], [-5.339, -7.738, -11.696], [-8.492, -10.873, -11.461], [-6.311, -5.988, -9.939], [-1.896, -2.605, -10.376], [-2.253, -5.947, -10.69], [-6.12, -1.984, -10.378], [-2.327, -10.467, -10.032], [-8.26, -10.453, -8.706], [-8.558, -6.197, -8.707], [-4.05, -6.125, -8.655], [-8.222, -2.087, -8.705], [-4.034, -2.184, -8.729], [-6.087, -10.184, -10.439], [-8.369, -8.287, -7.37], [-8.279, -4.156, -7.294], [-4.187, -8.179, -7.24], [-4.114, -4.124, -7.23], [-4.079, -0.084, -7.36], [0.01, -0.055, -7.264], [-12.642, -10.317, -8.503], [-10.402, -8.314, -5.93], [-2.034, -4.136, -5.902], [-6.298, -8.288, -5.948], [-6.211, -4.162, -5.919], [-6.175, -0.009, -5.966], [-2.064, -0.015, -5.922], [-10.385, -10.385, -4.323], [-2.077, -6.231, -4.323], [-6.231, -10.385, -4.323], [-6.231, -6.231, -4.323], [-6.231, -2.077, -4.323], [-2.077, -2.077, -4.323], [-8.308, -10.385, -2.726], [-8.308, -6.231, -2.726], [-4.154, -10.385, -2.726], [-4.154, -6.231, -2.726], [-4.154, -2.077, -2.726], [-8.308, -2.077, -2.726], [-8.308, -8.308, -1.363], [-8.308, -4.154, -1.363], [-4.154, -8.308, -1.363], [-4.154, -4.154, -1.363], [-4.154, 0.0, -1.363], [0.0, 0.0, -1.363], [-10.385, -8.308, 0.0], [-2.077, -4.154, 0.0], [-6.231, -8.308, 0.0], [-6.231, -4.154, 0.0], [-6.231, 0.0, 0.0], [-2.077, 0.0, 0.0], [-10.385, -10.385, 1.597], [-2.077, -6.231, 1.597], [-6.231, -10.385, 1.597], [-6.231, -6.231, 1.597], [-6.231, -2.077, 1.597], [-2.077, -2.077, 1.597], [-8.308, -10.385, 3.195], [-8.308, -6.231, 3.195], [-4.154, -10.385, 3.195], [-4.154, -6.231, 3.195], [-4.154, -2.077, 3.195], [-8.308, -2.077, 3.195], [-8.308, -8.308, 4.557], [-8.308, -4.154, 4.557], [-4.154, -8.308, 4.557], [-4.154, -4.154, 4.557], [-4.154, 0.0, 4.557], [0.0, 0.0, 4.557], [-10.383, -8.386, 5.93], [-2.072, -4.148, 5.907], [-6.23, -8.337, 5.934], [-6.241, -4.138, 5.93], [-6.241, 0.021, 5.931], [-2.065, 0.03, 5.921], [-10.377, -6.269, 7.427], [-6.269, -6.238, 7.488], [-2.102, -2.054, 7.487], [-6.309, -2.044, 7.526], [-6.16, -10.392, 7.588], [-10.36, -10.426, 7.63], [-4.136, -6.258, 9.008], [-4.19, -1.998, 9.039], [-8.357, -6.27, 9.078], [-8.388, -1.997, 9.154], [-8.232, -10.446, 9.204], [-4.116, -10.435, 9.293], [-4.158, -4.133, 10.228], [-8.456, -4.146, 10.354], [-4.005, -8.246, 10.488], [-8.144, -8.335, 10.478], [-3.988, -0.047, 10.632], [-0.226, -0.031, 10.788], [-6.288, -4.214, 11.534], [-2.273, -3.987, 11.776], [-10.201, -8.201, 11.887], [-6.189, -0.305, 11.867], [-6.044, -8.051, 11.893], [-2.15, -0.378, 12.297], [-6.286, -2.399, 13.062], [-6.007, -5.957, 13.164], [-3.295, -5.664, 13.639], [-8.608, -6.629, 13.437], [-3.626, -2.3, 13.506], [-10.226, -9.897, 13.935], [-5.607, -10.924, 13.896], [-8.754, -1.618, 13.968], [-9.255, -12.409, 14.059], [-6.537, -8.483, 14.271], [-7.692, -4.251, 14.659], [-5.013, -4.028, 15.21], [-9.78, -5.685, 15.691], [-2.758, -0.552, 15.542], [-11.7, -11.841, 15.543], [-7.882, -10.57, 15.59], [-4.889, -6.71, 15.648], [-4.114, -9.267, 15.604], [-2.102, -3.147, 15.66], [-8.84, -8.142, 15.704], [-6.568, -1.864, 15.686], [-9.32, -12.411, 16.93], [-7.294, -6.183, 16.942], [-6.458, -8.639, 16.966], [-5.578, -11.156, 17.022], [-4.292, -2.384, 17.072], [-0.595, -1.22, 17.052], [-10.188, -9.953, 17.054], [-8.131, -3.69, 17.053], [-3.507, -4.966, 17.126], [-2.709, -7.486, 17.114], [-8.699, -8.045, 18.359], [-5.013, -6.81, 18.309], [-9.535, -5.564, 18.372], [-7.875, -10.54, 18.291], [-4.175, -9.312, 18.318], [-6.626, -1.836, 18.335], [-2.881, -0.561, 18.273], [-11.612, -11.803, 18.282], [-5.824, -4.32, 18.159], [-2.052, -3.069, 18.364], [-6.426, -8.681, 19.803], [-2.709, -7.438, 19.798], [-7.241, -6.174, 19.786], [-5.597, -11.175, 19.78], [-10.17, -9.928, 19.766], [-4.357, -2.456, 19.764], [-0.603, -1.198, 19.78], [-9.326, -12.418, 19.773], [-3.548, -4.949, 19.794], [-8.068, -3.691, 19.821], [-4.14, -9.305, 21.132], [-8.705, -8.057, 21.13], [-4.977, -6.814, 21.144], [-11.613, -11.799, 21.111], [-7.879, -10.554, 21.119], [-2.065, -3.073, 21.13], [-6.637, -1.825, 21.138], [-2.9, -0.58, 21.118], [-9.543, -5.563, 21.155], [-5.804, -4.318, 21.127], [-6.422, -8.686, 22.477], [-2.661, -7.427, 22.496], [-7.276, -6.189, 22.474], [-5.584, -11.178, 22.477], [-10.161, -9.926, 22.45], [-4.358, -2.453, 22.446], [-0.61, -1.205, 22.465], [-9.348, -12.427, 22.467], [-3.501, -4.942, 22.491], [-8.105, -3.702, 22.516]]}, "structure_relaxed_in_r2scan": {"lattice_angstrom": [[-8.308, 0.0, 0.0], [-4.154, -12.462, 0.0], [-0.807, -1.482, 39.493]], "species": ["Pt", "Pt", "Pt", "Pt", "Pt", "Pt", "Pt", "Pt", "Pt", "Pt", "V", "V", "V", "V", "V", "V", "V", "V", "V", "V", "Pt", "Pt", "Pt", "Pt", "Pt", "Pt", "Pt", "Pt", "Pt", "Pt", "As", "As", "As", "As", "As", "Pt", "In", "In", "In", "In", "In", "As", "As", "As", "As", "As", "In", "Ga", "Ga", "Ga", "Ga", "Ga", "Ga", "As", "As", "As", "As", "As", "As", "As", "In", "In", "In", "In", "In", "In", "As", "As", "As", "As", "As", "As", "Ga", "Ga", "Ga", "Ga", "Ga", "Ga", "As", "As", "As", "As", "As", "As", "In", "In", "In", "In", "In", "In", "As", "As", "As", "As", "As", "As", "Ga", "Ga", "Ga", "Ga", "Ga", "Ga", "As", "As", "As", "As", "As", "As", "In", "In", "In", "In", "In", "In", "As", "As", "As", "As", "As", "As", "Ga", "Ga", "Ga", "Ga", "Ga", "Ga", "As", "As", "As", "As", "As", "Pt", "Pt", "Pt", "In", "In", "In", "In", "In", "In", "Pt", "Pt", "Pt", "Pt", "Pt", "Pt", "Pt", "Pt", "Pt", "Pt", "Pt", "Pt", "Pt", "V", "V", "V", "V", "V", "V", "V", "V", "V", "V", "Pt", "Pt", "Pt", "Pt", "Pt", "Pt", "Pt", "Pt", "Pt", "Pt", "Pt", "Pt", "Pt", "Pt", "Pt", "Pt", "Pt", "Pt", "Pt", "Pt", "V", "V", "V", "V", "V", "V", "V", "V", "V", "V", "Pt", "Pt", "Pt", "Pt", "Pt", "Pt", "Pt", "Pt", "Pt", "Pt"], "cartesian_positions_angstrom": [[-4.172, -5.33, -15.621], [-7.892, -6.56, -15.57], [-3.316, -7.82, -15.574], [-5.814, -0.343, -15.527], [-1.253, -1.604, -15.583], [-7.084, -9.077, -15.634], [-4.989, -2.824, -15.61], [-2.468, -10.309, -15.567], [-6.253, -11.564, -15.599], [-0.413, -4.078, -15.386], [-3.526, -0.991, -14.359], [-3.964, -12.188, -14.383], [-6.378, -4.731, -14.349], [-4.77, -9.654, -14.349], [-9.338, -8.435, -14.336], [-2.781, -3.445, -14.33], [-5.592, -7.171, -14.282], [-1.889, -5.986, -14.342], [-7.283, -2.182, -14.296], [-8.539, -10.955, -14.229], [-3.968, -5.273, -12.912], [-7.903, -6.484, -12.89], [-7.048, -9.018, -12.99], [-10.145, -12.887, -12.763], [-1.218, -1.61, -12.924], [-5.046, -2.874, -12.873], [-3.209, -7.801, -12.855], [-2.685, -10.38, -12.872], [-6.065, -11.463, -12.918], [-1.113, -4.249, -12.482], [-6.975, -4.278, -11.915], [-3.587, -0.813, -11.912], [-4.015, -12.35, -11.662], [-9.308, -8.309, -11.744], [-5.358, -7.722, -11.713], [-8.512, -10.882, -11.498], [-6.309, -5.996, -9.915], [-1.835, -2.579, -10.399], [-2.312, -5.912, -10.709], [-6.061, -1.999, -10.38], [-2.344, -10.409, -10.074], [-8.281, -10.428, -8.704], [-8.585, -6.202, -8.716], [-4.047, -6.123, -8.628], [-8.17, -2.09, -8.697], [-3.978, -2.175, -8.727], [-6.122, -10.194, -10.45], [-8.377, -8.281, -7.367], [-8.275, -4.17, -7.296], [-4.193, -8.191, -7.236], [-4.108, -4.109, -7.22], [-4.078, -0.064, -7.368], [0.014, -0.062, -7.266], [-12.654, -10.32, -8.518], [-10.407, -8.313, -5.923], [-2.025, -4.135, -5.895], [-6.304, -8.289, -5.943], [-6.212, -4.164, -5.913], [-6.176, -0.006, -5.963], [-2.062, -0.01, -5.92], [-10.385, -10.385, -4.323], [-2.077, -6.231, -4.323], [-6.231, -10.385, -4.323], [-6.231, -6.231, -4.323], [-6.231, -2.077, -4.323], [-2.077, -2.077, -4.323], [-8.308, -10.385, -2.726], [-8.308, -6.231, -2.726], [-4.154, -10.385, -2.726], [-4.154, -6.231, -2.726], [-4.154, -2.077, -2.726], [-8.308, -2.077, -2.726], [-8.308, -8.308, -1.363], [-8.308, -4.154, -1.363], [-4.154, -8.308, -1.363], [-4.154, -4.154, -1.363], [-4.154, 0.0, -1.363], [0.0, 0.0, -1.363], [-10.385, -8.308, 0.0], [-2.077, -4.154, 0.0], [-6.231, -8.308, 0.0], [-6.231, -4.154, 0.0], [-6.231, 0.0, 0.0], [-2.077, 0.0, 0.0], [-10.385, -10.385, 1.597], [-2.077, -6.231, 1.597], [-6.231, -10.385, 1.597], [-6.231, -6.231, 1.597], [-6.231, -2.077, 1.597], [-2.077, -2.077, 1.597], [-8.308, -10.385, 3.195], [-8.308, -6.231, 3.195], [-4.154, -10.385, 3.195], [-4.154, -6.231, 3.195], [-4.154, -2.077, 3.195], [-8.308, -2.077, 3.195], [-8.308, -8.308, 4.557], [-8.308, -4.154, 4.557], [-4.154, -8.308, 4.557], [-4.154, -4.154, 4.557], [-4.154, 0.0, 4.557], [0.0, 0.0, 4.557], [-10.387, -8.38, 5.928], [-2.073, -4.143, 5.911], [-6.235, -8.334, 5.926], [-6.244, -4.135, 5.931], [-6.243, 0.024, 5.928], [-2.069, 0.026, 5.918], [-10.392, -6.265, 7.441], [-6.278, -6.24, 7.494], [-2.096, -2.052, 7.507], [-6.324, -2.038, 7.537], [-6.174, -10.39, 7.583], [-10.371, -10.424, 7.636], [-4.159, -6.271, 9.021], [-4.202, -2.017, 9.048], [-8.365, -6.261, 9.088], [-8.39, -1.983, 9.184], [-8.24, -10.462, 9.198], [-4.143, -10.429, 9.281], [-4.206, -4.147, 10.25], [-8.466, -4.14, 10.388], [-4.044, -8.256, 10.496], [-8.17, -8.345, 10.47], [-4.013, -0.078, 10.641], [-0.26, -0.009, 10.813], [-6.327, -4.202, 11.606], [-2.308, -4.035, 11.773], [-10.232, -8.222, 11.888], [-6.206, -0.268, 11.831], [-6.084, -8.076, 11.9], [-2.184, -0.331, 12.314], [-6.278, -2.323, 13.082], [-6.038, -5.992, 13.203], [-3.288, -5.708, 13.658], [-8.615, -6.628, 13.442], [-3.613, -2.321, 13.51], [-10.197, -9.873, 13.981], [-5.559, -10.918, 13.922], [-8.766, -1.588, 13.976], [-9.234, -12.394, 14.062], [-6.51, -8.492, 14.323], [-7.7, -4.195, 14.648], [-5.006, -4.033, 15.194], [-9.728, -5.672, 15.702], [-2.744, -0.546, 15.532], [-11.697, -11.854, 15.547], [-7.881, -10.574, 15.604], [-4.852, -6.702, 15.67], [-4.077, -9.266, 15.636], [-2.068, -3.136, 15.667], [-8.824, -8.141, 15.723], [-6.546, -1.857, 15.687], [-9.311, -12.429, 16.891], [-7.28, -6.212, 16.962], [-6.433, -8.634, 16.94], [-5.586, -11.16, 17.025], [-4.287, -2.41, 17.056], [-0.578, -1.231, 17.04], [-10.162, -9.916, 17.068], [-8.11, -3.698, 17.038], [-3.476, -4.988, 17.091], [-2.701, -7.472, 17.104], [-8.689, -8.044, 18.376], [-5.0, -6.814, 18.322], [-9.525, -5.56, 18.389], [-7.862, -10.542, 18.302], [-4.165, -9.318, 18.339], [-6.615, -1.843, 18.33], [-2.878, -0.573, 18.25], [-11.594, -11.803, 18.271], [-5.814, -4.328, 18.134], [-2.038, -3.069, 18.362], [-6.424, -8.68, 19.806], [-2.704, -7.439, 19.789], [-7.222, -6.171, 19.767], [-5.596, -11.177, 19.762], [-10.156, -9.93, 19.748], [-4.351, -2.459, 19.729], [-0.594, -1.195, 19.758], [-9.313, -12.419, 19.752], [-3.55, -4.948, 19.775], [-8.043, -3.688, 19.808], [-4.135, -9.302, 21.114], [-8.701, -8.061, 21.115], [-4.972, -6.815, 21.126], [-11.604, -11.793, 21.072], [-7.867, -10.559, 21.097], [-2.055, -3.065, 21.095], [-6.623, -1.824, 21.114], [-2.899, -0.581, 21.088], [-9.532, -5.555, 21.115], [-5.79, -4.314, 21.122], [-6.424, -8.682, 22.468], [-2.653, -7.42, 22.481], [-7.284, -6.187, 22.443], [-5.577, -11.173, 22.46], [-10.165, -9.925, 22.423], [-4.338, -2.447, 22.405], [-0.6, -1.201, 22.441], [-9.346, -12.428, 22.435], [-3.477, -4.94, 22.472], [-8.099, -3.701, 22.499]]}}, {"contact_face": "(010)", "contact_strains_percent": [1.8, -0.7], "area_angstrom2": 69.0, "formula": "As30Ga15In17Pt44V21", "electron_barrier_eV": 0.08, "hole_barrier_eV": 0.44, "interface_energy_J_per_m2": 1.15, "rough_electron_barriers_at_the_semiconductors_upper_and_lower_faces_from_the_field_in_its_middle_eV": [0.21, -0.05], "depth_of_the_deepest_atom_whose_bonding_differs_from_the_bulks_angstrom": 4.4, "k_mesh": [4, 4, 1], "largest_force_eV_per_angstrom": 0.103, "relaxation_settled": true, "thickest_mixed_layer_angstrom": 0.6, "contact_atoms": 65, "contact_atoms_over_3.6_angstrom_from_the_semiconductors": 40, "structure_from_the_learned_potential": {"lattice_angstrom": [[8.308, 0.0, 0.0], [0.0, 8.308, 0.0], [1.07, -3.43, 36.294]], "species": ["Pt", "Pt", "Pt", "Pt", "V", "Pt", "Pt", "V", "V", "V", "V", "V", "Pt", "Pt", "Pt", "Pt", "Pt", "Pt", "As", "As", "In", "In", "Pt", "In", "In", "As", "As", "As", "As", "In", "Ga", "Ga", "Ga", "Ga", "As", "As", "As", "As", "In", "In", "In", "In", "As", "As", "As", "As", "Ga", "Ga", "Ga", "Ga", "As", "As", "As", "As", "In", "In", "In", "In", "As", "As", "As", "As", "Ga", "Ga", "Ga", "Ga", "As", "As", "As", "As", "In", "In", "In", "In", "As", "Pt", "Ga", "Ga", "As", "Ga", "As", "As", "Pt", "Pt", "Pt", "Pt", "Pt", "Pt", "V", "V", "V", "Pt", "Pt", "V", "Pt", "V", "V", "Pt", "Pt", "Pt", "V", "V", "V", "Pt", "Pt", "Pt", "Pt", "Pt", "Pt", "V", "V", "V", "Pt", "Pt", "Pt", "Pt", "Pt", "Pt", "V", "V", "V", "Pt", "Pt", "Pt", "Pt", "Pt", "Pt"], "cartesian_positions_angstrom": [[1.776, 7.634, -15.083], [4.527, 7.613, -15.098], [4.55, 4.911, -15.103], [7.293, 4.896, -15.099], [4.515, 2.102, -15.061], [1.76, 4.92, -15.05], [7.315, 7.615, -15.063], [1.734, 2.128, -15.028], [7.361, 2.092, -15.036], [0.34, 6.255, -13.348], [3.211, 6.25, -13.334], [5.922, 6.263, -13.299], [3.15, 0.734, -13.15], [5.919, 3.47, -13.185], [5.938, 0.694, -13.168], [3.125, 3.553, -13.128], [0.373, 0.725, -13.027], [0.358, 3.537, -13.031], [1.737, 7.362, -11.675], [7.379, 5.188, -11.542], [4.523, 4.779, -11.119], [4.755, 7.736, -11.104], [4.48, 2.094, -11.01], [7.105, 1.985, -11.034], [1.812, 2.27, -11.062], [7.779, 6.236, -8.678], [0.245, 2.106, -8.821], [4.428, 6.211, -8.668], [3.889, 2.073, -8.695], [1.924, 6.395, -9.216], [0.007, 0.021, -7.361], [8.268, 4.17, -7.361], [4.222, 0.112, -7.272], [4.176, 4.044, -7.263], [6.28, 8.336, -5.922], [6.242, 4.124, -5.916], [2.098, -0.012, -5.953], [2.053, 4.166, -5.954], [6.231, 6.231, -4.323], [6.231, 2.077, -4.323], [2.077, 6.231, -4.323], [2.077, 2.077, -4.323], [0.0, 6.231, -2.726], [8.308, 2.077, -2.726], [4.154, 6.231, -2.726], [4.154, 2.077, -2.726], [0.0, 0.0, -1.363], [8.308, 4.154, -1.363], [4.154, 0.0, -1.363], [4.154, 4.154, -1.363], [6.231, 8.308, 0.0], [6.231, 4.154, 0.0], [2.077, 0.0, 0.0], [2.077, 4.154, 0.0], [6.231, 6.231, 1.597], [6.231, 2.077, 1.597], [2.077, 6.231, 1.597], [2.077, 2.077, 1.597], [0.0, 6.231, 3.195], [8.308, 2.077, 3.195], [4.154, 6.231, 3.195], [4.154, 2.077, 3.195], [0.0, 0.0, 4.557], [8.308, 4.154, 4.557], [4.154, 0.0, 4.557], [4.154, 4.154, 4.557], [6.236, 8.298, 5.931], [6.242, 4.133, 5.998], [2.068, -0.03, 5.877], [2.076, 4.17, 5.973], [2.698, 6.265, 7.44], [5.723, 6.24, 7.465], [1.872, 2.027, 7.45], [6.719, 2.019, 7.527], [0.062, 7.713, 9.559], [0.15, 1.823, 9.589], [2.771, 1.532, 9.879], [2.735, 6.896, 10.015], [8.205, 4.286, 10.045], [5.718, 6.759, 10.047], [5.612, 1.845, 10.087], [3.069, 4.074, 10.132], [4.224, 0.123, 11.438], [6.986, 0.105, 11.563], [1.4, 0.088, 11.627], [1.426, 5.556, 11.731], [4.234, 5.614, 11.755], [6.991, 5.606, 11.862], [7.078, 2.899, 11.878], [1.36, 2.884, 11.88], [4.232, 2.878, 11.944], [2.833, 1.448, 13.579], [5.608, 1.411, 13.609], [2.806, 7.033, 13.633], [0.054, 1.467, 13.653], [5.607, 7.023, 13.663], [0.09, 7.017, 13.673], [5.602, 4.143, 13.704], [2.826, 4.173, 13.714], [0.083, 4.164, 13.764], [6.964, 2.807, 15.573], [4.222, 2.813, 15.553], [1.477, 2.806, 15.572], [6.99, 0.024, 15.564], [4.215, 0.034, 15.543], [1.457, 0.039, 15.554], [6.982, 5.681, 15.562], [4.222, 5.687, 15.546], [1.458, 5.695, 15.573], [5.596, 6.996, 17.442], [2.847, 6.998, 17.444], [0.069, 6.996, 17.446], [5.602, 4.167, 17.435], [2.838, 4.166, 17.432], [0.068, 4.166, 17.43], [5.601, 1.496, 17.458], [2.837, 1.494, 17.46], [0.066, 1.498, 17.456], [4.213, 2.836, 19.323], [1.455, 2.839, 19.313], [6.996, 2.841, 19.314], [4.218, 0.007, 19.346], [1.456, 0.005, 19.34], [6.991, -0.011, 19.32], [4.219, 5.667, 19.316], [1.45, 5.656, 19.328], [6.991, 5.654, 19.328]]}, "structure_relaxed_in_r2scan": {"lattice_angstrom": [[8.308, 0.0, 0.0], [0.0, 8.308, 0.0], [1.078, -3.423, 36.292]], "species": ["Pt", "Pt", "Pt", "Pt", "V", "Pt", "Pt", "V", "V", "V", "V", "V", "Pt", "Pt", "Pt", "Pt", "Pt", "Pt", "As", "As", "In", "In", "Pt", "In", "In", "As", "As", "As", "As", "In", "Ga", "Ga", "Ga", "Ga", "As", "As", "As", "As", "In", "In", "In", "In", "As", "As", "As", "As", "Ga", "Ga", "Ga", "Ga", "As", "As", "As", "As", "In", "In", "In", "In", "As", "As", "As", "As", "Ga", "Ga", "Ga", "Ga", "As", "As", "As", "As", "In", "In", "In", "In", "As", "Pt", "Ga", "Ga", "As", "Ga", "As", "As", "Pt", "Pt", "Pt", "Pt", "Pt", "Pt", "V", "V", "V", "Pt", "Pt", "V", "Pt", "V", "V", "Pt", "Pt", "Pt", "V", "V", "V", "Pt", "Pt", "Pt", "Pt", "Pt", "Pt", "V", "V", "V", "Pt", "Pt", "Pt", "Pt", "Pt", "Pt", "V", "V", "V", "Pt", "Pt", "Pt", "Pt", "Pt", "Pt"], "cartesian_positions_angstrom": [[1.762, 7.627, -15.099], [4.522, 7.593, -15.101], [4.542, 4.923, -15.11], [7.299, 4.914, -15.115], [4.508, 2.098, -15.076], [1.751, 4.937, -15.061], [7.315, 7.595, -15.061], [1.731, 2.117, -15.034], [7.363, 2.09, -15.044], [0.37, 6.253, -13.335], [3.2, 6.247, -13.321], [5.903, 6.258, -13.31], [3.13, 0.726, -13.177], [5.929, 3.478, -13.223], [5.936, 0.698, -13.212], [3.119, 3.53, -13.17], [0.372, 0.727, -13.048], [0.361, 3.538, -13.052], [1.732, 7.398, -11.649], [7.365, 5.194, -11.55], [4.504, 4.778, -11.141], [4.798, 7.725, -11.123], [4.473, 2.087, -11.052], [7.096, 1.985, -11.069], [1.81, 2.287, -11.058], [7.774, 6.234, -8.659], [0.191, 2.105, -8.829], [4.423, 6.213, -8.639], [3.868, 2.064, -8.711], [1.919, 6.407, -9.206], [0.026, 0.025, -7.352], [8.265, 4.162, -7.356], [4.241, 0.115, -7.27], [4.18, 4.034, -7.263], [6.298, 8.333, -5.911], [6.242, 4.124, -5.906], [2.113, 0.0, -5.944], [2.053, 4.16, -5.95], [6.231, 6.231, -4.323], [6.231, 2.077, -4.323], [2.077, 6.231, -4.323], [2.077, 2.077, -4.323], [0.0, 6.231, -2.726], [8.308, 2.077, -2.726], [4.154, 6.231, -2.726], [4.154, 2.077, -2.726], [0.0, 0.0, -1.363], [8.308, 4.154, -1.363], [4.154, 0.0, -1.363], [4.154, 4.154, -1.363], [6.231, 8.308, 0.0], [6.231, 4.154, 0.0], [2.077, 0.0, 0.0], [2.077, 4.154, 0.0], [6.231, 6.231, 1.597], [6.231, 2.077, 1.597], [2.077, 6.231, 1.597], [2.077, 2.077, 1.597], [0.0, 6.231, 3.195], [8.308, 2.077, 3.195], [4.154, 6.231, 3.195], [4.154, 2.077, 3.195], [0.0, 0.0, 4.557], [8.308, 4.154, 4.557], [4.154, 0.0, 4.557], [4.154, 4.154, 4.557], [6.228, 8.292, 5.927], [6.241, 4.137, 5.995], [2.07, -0.036, 5.868], [2.068, 4.185, 5.967], [2.688, 6.276, 7.486], [5.712, 6.241, 7.51], [1.897, 2.032, 7.455], [6.75, 2.017, 7.513], [0.072, 7.695, 9.56], [0.153, 1.811, 9.588], [2.776, 1.5, 9.869], [2.758, 6.917, 10.056], [8.227, 4.306, 9.995], [5.734, 6.75, 10.085], [5.584, 1.926, 10.078], [3.086, 4.06, 10.09], [4.232, 0.153, 11.478], [6.995, 0.129, 11.57], [1.408, 0.096, 11.648], [1.435, 5.52, 11.735], [4.244, 5.604, 11.776], [7.031, 5.591, 11.876], [7.103, 2.896, 11.872], [1.36, 2.88, 11.876], [4.23, 2.872, 11.949], [2.83, 1.46, 13.599], [5.624, 1.42, 13.615], [2.81, 7.038, 13.615], [0.066, 1.468, 13.667], [5.621, 7.047, 13.637], [0.095, 7.021, 13.661], [5.61, 4.122, 13.694], [2.832, 4.159, 13.713], [0.085, 4.125, 13.778], [6.96, 2.798, 15.586], [4.229, 2.806, 15.559], [1.491, 2.792, 15.578], [6.99, 0.032, 15.563], [4.222, 0.035, 15.546], [1.468, 0.039, 15.56], [6.981, 5.69, 15.54], [4.232, 5.694, 15.524], [1.467, 5.701, 15.546], [5.606, 6.994, 17.447], [2.851, 7.002, 17.436], [0.07, 7.001, 17.438], [5.603, 4.177, 17.421], [2.845, 4.177, 17.419], [0.074, 4.177, 17.403], [5.606, 1.498, 17.461], [2.846, 1.499, 17.458], [0.072, 1.498, 17.455], [4.219, 2.838, 19.317], [1.453, 2.85, 19.295], [7.0, 2.86, 19.306], [4.22, 0.011, 19.338], [1.46, 0.004, 19.333], [6.999, -0.009, 19.328], [4.226, 5.668, 19.314], [1.448, 5.658, 19.315], [7.001, 5.647, 19.318]]}}], "notes_on_the_results": {"notes": ["at electron barriers under 0.17 eV the Fermi level is inside r²SCAN's own conduction band, whose electrons may hold the barrier up", "in 3 of its 4 cells the two crystals have mixed, so the interface isn't abrupt: the barrier there is that of the mixed layer found, and not of the contact's own crystal and face, and the interface energy includes the heat of that reaction, as far as this thin cell and short search let it go", "the search could add or remove atoms at the chemical potentials given, as if from a reservoir, and the interface energy includes what that gained; had the two crystals been their only source, with pure elements left over or the alloy's proportions shifted, the same cells would give 1.33 J/m², or less if those elements reacted in turn", "along (001) this ordered alloy is a stack of pure planes, and the search tried only three of each face's four endings, so which parent compound's layer meets the contact, and a surplus of up to a plane, may come from that limit or from only a slight preference", "the calculated gap is 0.2 to 0.4 eV narrower than the measured one"]}, "run_times": ["structure search with the learned potential PET-MAD, 4 runs (125 to 204 atoms): 679 to 1,493 s each on 16 vCPUs (AMD EPYC).", "r²SCAN relaxation in our DFT code, 2 runs (203 to 204 atoms): 278 to 675 s each on 60 vCPUs (AMD EPYC, Intel Xeon).", "r²SCAN single point in our DFT code (204 atoms): 556 s on 60 vCPUs (AMD EPYC).", "r²SCAN relaxation in our DFT code, 2 runs (125 to 127 atoms): 129 to 198 s each on 16 vCPUs (AMD EPYC).", "r²SCAN single point in our DFT code, 2 runs (125 to 127 atoms): 264 to 420 s each on 16 vCPUs (AMD EPYC, Intel Xeon).", "r²SCAN single point in our DFT code (203 atoms): 151 s on 60 vCPUs (AMD EPYC)."]}